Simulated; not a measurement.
{"film": "amorphous In–Zn oxide (In:Zn = 2:1)", "defect": "two added H, from a split H₂", "method": "Plane-wave PAW DFT in VASP 6.6.1, with the potentials In_d, Ga_d_GW, Zn, O and H, at 450 eV, in a periodic amorphous cell of about 72 metal atoms, made self-consistent at the one k-point (¼, ¼, ¼). Each run begins with a rough one in PBEsol, which in a charged cell gives a BRMIX warning, as it starts from neutral atoms. Every run is a single point at a structure that r²SCAN relaxed in our DFT code, in a cell that a learned potential had quenched. A defect's structure is a minimum from a search about one site. It needn't be the lowest there, nor its charge the stable one. The cell has one defect for about 100 O, and a uniform background cancels any charge. Its O are matched to the perfect film's by the least movement, which also names any vacant site, and a distance from the defect is from the nearest of that site and its H. r²SCAN and LAK are meta-GGAs, and HSE06 is a screened hybrid. A quadrupole coupling, as NMR sees it, is C_Q = eQV_zz/h, where V_zz is the largest principal value in size of the electric field gradient at the nucleus, with the atoms at rest and no spin. η is that tensor's asymmetry, from 0 to 1, and near 1 the sign of C_Q means little. Q is 2.85783 for ²H, −25.58 for ¹⁷O, 772 for ¹¹⁵In, 107 for ⁷¹Ga and 122 for ⁶⁷Zn, in mb (Pyykkö, Mol. Phys. 116, 1328, 2018), the last good to 8%. The cores are frozen, so their polarisation is left out. The atoms described are any H, any hydroxyl's O, the nearest metal to any H on metal and, where electrons are trapped, the nearby metal or pair of metals whose spheres gain most s electrons in r²SCAN. Beside an H, those must also match the metals that hold the electrons in our DFT code. If that leaves no O or no metal, the most changed one is added, which is that within 4 Å whose 1s level the defect moves most, up or down. In, Ga and Zn count as bonded to O within 2.65, 2.35 and 2.5 Å, and to H within 2.45, 2.2 and 2.25, and H to O within 1.3.", "film's_making": "The film is modelled by 8 cubic, periodic and stoichiometric cells of 168 atoms, with no surface and no hydrogen of their own. A learned potential cooled each from a melt, at 30 K/ps from 1,900 to 700 K, at no pressure. Most compositions were cooled more slowly, but those like this one then tend to crystallise. r²SCAN relaxed the cells to zero pressure, though a cube keeps a shear stress of about 1 GPa, and aged them: it put a vacancy (neutral, and +2) or a proton at each O, or a hydride beside each metal atom, relaxed, undid that and relaxed again, and kept any form that was over 0.04 eV lower with no O–O or metal–metal bond. A wider search can still find lower ones. A sputtered or ALD film isn't made so, and its structure may differ.", "known_errors": "Against PySCF's r²SCAN with all electrons in 11 small molecules, the gradients at In, Ga and Zn were on average 10 to 12% too small with the usual potentials, and 2 to 4% with semicore ones, which free the next s and p shells. With either they were about 4% too small at O, and 3% too large at H. In four cells of amorphous InGaZnO₄, semicore potentials raised In's by 10%, Ga's by 9% and Zn's by 4%. No value here is corrected for that. In five defects' cells with the usual potentials, a cutoff of 600 eV or four k-points moved an element's in r²SCAN by under 1% on average. No larger cell was tried, and no second code has repeated a film.", "lab_check": "Against seven measured couplings of Zn, Ga and O in crystalline oxides and hydroxides, r²SCAN's median miss was 20%, which misses our bar of 15%, LAK's 20% and HSE06's 18%. r²SCAN's were 20 to 26% too small at three Ga, 43% at the one Zn, and up to 17% too large at three O. With semicore potentials, which we tried afterwards, its median miss was 18%. We found none at In or H, or in a film.", "series": "Quadrupole couplings: split H₂ molecules in amorphous In–Zn oxide (In:Zn = 2:1)", "cell": {"name": "cell 2, site 106", "atoms_with_no_defect": "In48 Zn24 O96", "side_Å": 13.0, "film's_density_g/cm³": 6.48}, "charge": "0", "hydrogen_is": "one H on metal and a hydroxyl", "atoms_within_4_Å_of_the_defect_or_described_below,_by_their_numbers_in_this_cell,_xyz_in_Å": "H 168: 0.00 0.00 0.00; H 169: 0.50 0.35 1.10; O 106: -0.32 -0.26 -0.93; Zn 68: 2.31 0.14 1.23; In 14: 0.24 2.29 1.43; O 97: 1.00 1.25 3.32; Zn 62: -0.19 1.57 -1.96; O 78: 2.33 2.19 0.89; In 34: -2.39 -0.75 -0.72; In 18: 1.34 -1.60 -1.58; O 103: 2.63 -0.02 -0.90; O 107: -0.77 2.83 -0.45; O 141: 2.71 -1.55 2.15; O 126: -1.55 2.33 2.57; O 146: -0.56 -2.55 2.06; O 94: -2.89 -0.53 1.44; O 150: -3.22 1.25 -0.50; Zn 54: 2.80 2.06 -0.98; O 99: 1.33 2.78 -1.95; Zn 69: -3.00 1.37 1.64; O 73: -0.16 -2.43 -2.81; O 120: -0.71 0.78 -3.64; Zn 49: 1.72 -0.01 4.79; In 3: -1.03 1.42 4.54; O 112: 4.42 0.44 1.20; In 0: -2.22 -1.75 3.08; O 138: 1.15 4.10 2.26; In 39: 1.34 -3.09 2.91", "nuclei": [{"nucleus": "²H of atom 168", "is": "a hydroxyl's H", "neighbours_(and_how_many_O_each_metal_has)": "nearest O at 1.016 and 2.77 Å; its O has Zn at 2.10 Å (4 O), In at 2.15 Å (5 O), In at 2.23 Å (5 O); H at 1.260 Å", "C_Q_MHz": {"r²SCAN": 0.173, "LAK": 0.167, "HSE06": 0.173}, "η": {"r²SCAN": 0.05, "LAK": 0.06, "HSE06": 0.05}}, {"nucleus": "²H of atom 169", "is": "an H on metal", "neighbours_(and_how_many_O_each_metal_has)": "Zn at 1.82 Å (4 O), In at 1.98 Å (5 O); nearest O at 2.27 and 2.45 Å; H at 1.260 Å", "C_Q_MHz": {"r²SCAN": -0.031, "LAK": -0.032, "HSE06": -0.033}, "η": {"r²SCAN": 0.4, "LAK": 0.35, "HSE06": 0.35}}, {"nucleus": "¹⁷O of atom 106", "is": "a hydroxyl's O", "neighbours_(and_how_many_O_each_metal_has)": "Zn at 2.10 Å (4 O), In at 2.15 Å (5 O), In at 2.23 Å (5 O); H at 1.016 and 2.27 Å", "from_the_defect_Å": 1.02, "in_the_perfect_film": "Zn at 1.97 Å (4 O), In at 2.12 Å (6 O), In at 2.21 Å (5 O)", "moved_from_there_Å": 0.5, "in_the_perfect_film_in_r²SCAN": {"C_Q_MHz": 2.43, "η": 0.83}, "C_Q_MHz": {"r²SCAN": -2.58, "LAK": -2.83, "HSE06": -2.55}, "η": {"r²SCAN": 0.87, "LAK": 0.71, "HSE06": 0.97}}, {"nucleus": "⁶⁷Zn of atom 68", "is": "the nearest metal to an H on metal", "neighbours": "O at 1.96, 2.07, 2.14 and 2.16 Å; H at 1.82 Å; nearest metal Zn at 2.96 Å", "from_the_defect_Å": 1.82, "in_the_perfect_film": "O at 1.93, 1.96, 2.07 and 2.13 Å; nearest metal Zn at 2.91 Å", "moved_from_there_Å": 0.16, "in_the_perfect_film_in_r²SCAN": {"C_Q_MHz": -28.5, "η": 0.31}, "C_Q_MHz": {"r²SCAN": -20.1, "LAK": 20.8, "HSE06": -20.8}, "η": {"r²SCAN": 0.99, "LAK": 0.98, "HSE06": 1.0}}], "other_atoms_within_4_Å": {"columns": "the atom (and its neighbours), its distance from the defect in Å, C_Q in MHz in the perfect film in r²SCAN, the same here in r²SCAN, LAK and HSE06, and η here in r²SCAN", "rows": ["In 14 (5 O and 1 H, was 5 O) 1.98 303 -134 -132 -142 0.49", "O 97 (In3Zn) 2.45 2.31 2.46 2.39 2.53 0.34", "Zn 62 (4 O) 2.51 28.7 29.3 29.9 29.7 0.72", "O 78 (In2Zn2) 2.60 -3.16 -1.98 -1.89 -2.13 0.65", "In 34 (5 O, was 6 O) 2.61 206 220 218 231 0.06", "In 18 (5 O) 2.62 268 183 179 193 0.52", "O 103 (In2Zn2) 2.77 -3.39 -3.77 -3.57 -3.94 0.50", "O 107 (In3Zn) 2.97 -2.62 -2.25 -2.14 -2.38 0.43", "O 141 (In2Zn) 3.10 5.30 5.04 4.71 5.32 0.43", "O 126 (In2Zn2) 3.20 2.03 1.89 1.77 1.92 0.35", "O 146 (In2Zn) 3.24 4.81 4.79 4.43 5.02 0.66", "O 94 (In3Zn) 3.28 -1.59 -1.77 -1.69 -1.89 0.69", "O 150 (In3Zn) 3.48 2.76 3.25 3.04 3.46 0.40", "Zn 54 (4 O) 3.54 15.6 17.3 17.9 17.7 0.86", "O 99 (InZn3) 3.65 2.24 2.10 2.04 2.16 0.45", "Zn 69 (4 O) 3.68 24.2 30.7 31.2 31.1 0.55", "O 73 (In3Zn) 3.72 2.52 2.02 1.85 2.08 0.88", "O 120 (InZn3) 3.79 -2.57 -2.41 -2.28 -2.50 0.57", "Zn 49 (4 O) 3.90 -21.0 -18.4 -18.7 -19.2 0.64", "In 3 (6 O) 3.91 211 218 214 229 0.57", "O 112 (In2Zn2) 3.92 -3.22 -3.57 -3.41 -3.70 0.78", "In 0 (5 O) 3.97 -108 -96 -95 -100 0.75", "O 138 (In4) 3.98 -1.85 -2.14 -2.02 -2.25 0.26", "In 39 (6 O) 3.98 189 -156 -156 -163 0.97"]}, "run_times": ["r²SCAN ground state, with core levels and field gradients, in VASP, 2 runs (168 to 170 atoms): 731 to 809 s each on 16 vCPUs (AMD EPYC).", "LAK ground state, with core levels and field gradients, in VASP (170 atoms): 830 s on 16 vCPUs (AMD EPYC).", "HSE06 ground state, with core levels and field gradients, in VASP (170 atoms): 2,814 s on 16 vCPUs (Intel Xeon)."]}